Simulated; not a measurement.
{"formula": "LaMgPt2Ge2", "space_group": "P-3m1", "property": "relaxed structure and formation energy", "method": {"name": "r²SCAN", "program": "our DFT code", "known_error": "On alloys and other crystals with few anions or none in our tests, it missed measured formation enthalpies by 0.05 eV per atom and volumes by 1.5% on average. Its competing phases and elements may have used any of our builds. Put on one zero, their energies agreed within 0.13 meV per atom in nine of ten, but about one magnetic run in fifty ended in another state."}, "notes": ["A learned potential took the relaxation's first steps, and DFT finished it. No distortion of lower symmetry was looked for, except any that an order of spins or orbitals brings, so the crystal may be unstable against one.", "The values with spin–orbit coupling rest on a further run, with no atom moved. All the others leave it out. In our tests on six compounds, our DFT code and VASP differed by 0.01 eV per atom on average in the coupling's effect on the formation energy.", "The hull is built from a list of measured and predicted phases of these elements, in the same method. Most of those were relaxed by a learned potential and then loosely by DFT, which in a few left the potential's cell as it was.", "In our tests the cohesive energies of 22 transition metals missed by 0.4 eV per atom on average, and a compound carries its elements' errors in proportion.", "The states at the Fermi level are averaged over about 0.1 eV.", "The formation energy is relative to double hcp La, hcp Mg, fcc Pt and diamond Ge.", "Our list of phases has no other structure of this formula, so none was compared."], "structure": {"cell": {"a": 4.355, "c": 7.127}, "sites": [["La", "1a", 0, 0, 0], ["Mg", "1b", 0, 0, 0.5], ["Pt", "2d", "1/3", "2/3", 0.3122], ["Ge", "2d", "1/3", "2/3", 0.7071]], "relaxed_in": "r²SCAN", "before_relaxation": {"source": "a calculated one from the Alexandria database", "space_group": "P-3m1", "cell": {"a": 4.386, "c": 7.123}, "sites": [["La", "1a", 0, 0, 0], ["Mg", "1b", 0, 0, 0.5], ["Pt", "2d", "1/3", "2/3", 0.3132], ["Ge", "2d", "1/3", "2/3", 0.7125]]}}, "values": {"formation_energy_eV_per_atom": -0.952, "energy_above_hull_meV_per_atom": 26, "cohesive_energy_eV_per_atom": 5.08, "band_gap_eV": 0.0, "states_at_fermi_level_per_eV_per_atom": 0.45, "unenhanced_sommerfeld_coefficient_mJ_per_K2_per_mol_of_atoms": 1.06, "density_g_per_cm3": 9.91, "volume_Å3_per_atom": 19.51, "magnetic_order": "none", "formation_energy_with_spin_orbit_eV_per_atom": -0.936, "band_gap_with_spin_orbit_eV": 0.0, "states_at_fermi_level_with_spin_orbit_per_eV_per_atom": 0.45, "dimensions_of_bonding": 3, "is_polar": false, "nearest_neighbours_Å": {"Pt–Ge": 2.52, "Mg–Pt": 2.85, "La–Ge": 3.27}, "neighbours": {"La": "6 Ge at 3.27 Å, 6 Pt at 3.36 Å and 2 Mg at 3.56 Å", "Mg": "6 Pt at 2.85 Å, 6 Ge at 2.92 Å and 2 La at 3.56 Å", "Pt": "4 Ge (3 at 2.52 and 1 at 2.81 Å), 3 Mg at 2.85 Å and 3 La at 3.36 Å", "Ge": "4 Pt (3 at 2.52 and 1 at 2.81 Å), 3 Mg at 2.92 Å and 3 La at 3.27 Å"}, "shortest_distances_of_other_pairs_Å": {"Pt–Pt": 3.67, "Ge–Ge": 3.88}, "lowest_mixture_of_other_formulas": [{"formula": "LaPtGe2", "space_group": "Cmcm", "share_of_atoms": 0.667, "formation_energy_eV_per_atom": -1.011, "structure_is_by_analogy": true}, {"formula": "MgPt", "space_group": "P4/mmm", "share_of_atoms": 0.333, "formation_energy_eV_per_atom": -0.912, "structure_is_by_analogy": true}], "energy_above_that_mixture_meV_per_atom": 26}, "notes_on_the_results": {"notes": ["No lower state came from starting with parallel spins."]}, "run_times": {"relaxation_and_ground_state": ["The learned potential PET-MAD, first guess at the structure, which DFT may not use (6 atoms): 12 s on 4 vCPUs (Intel Xeon).", "Our DFT code, r²SCAN single point, 5 runs (6 atoms): from 8 s (320 k-points, light settings) to 14 s (972 k-points) on 4 vCPUs (AMD EPYC), summing to 55 s.", "Our DFT code, r²SCAN relaxation (6 atoms, 450 k-points, 5 steps): 18 s on 4 vCPUs (AMD EPYC).", "Our DFT code, r²SCAN single point with band energies (6 atoms, 450 k-points, bands at 237 k-points): 22 s on 4 vCPUs (AMD EPYC).", "Our DFT code, r²SCAN single point with density of states (6 atoms, 196 k-points, 1,568-point k-mesh for the density of states): 12 s on 4 vCPUs (AMD EPYC).", "Our DFT code, r²SCAN+SOC single point with density of states (6 atoms, 196 k-points, 1,568-point k-mesh for the density of states): 14 s on 16 vCPUs (AMD EPYC).", "Together these used 12 vCPU-minutes."]}}